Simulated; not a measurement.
{"formula": "RbB5O6(OH)4·2H2O", "space_group": "Aea2", "property": "Pockels effect", "method": {"name": "r²SCAN perturbation theory for χ⁽²⁾, the Raman tensors and the Born charges, and r²SCAN+rVV10 finite displacements for the vibrations at Γ, in a clamped cell at 0 K and at low optical frequency", "program": "The DFT code, with our own scripts for combining those by Veithen, Gonze and Ghosez's formula", "known_error": "In our tests on ten bulk crystals with gaps over 1.5 eV in r²SCAN, a main entry was typically 16% from the measured one and 0.6 to 1.3 times it, but three or four times off against films of AlN and GaN, and other entries were rougher."}, "notes": ["r is in Voigt's notation, with x, y and z along a, b and c. Symmetry gives the entries that aren't listed, and all change sign in the inverted crystal.", "Each largest value is over all polarisations of the light and directions of the field. The field's sense, which isn't given, is the one that makes r positive, and its parts' signs follow that.", "A field E changes the refractive index n by −n³rE/2.", "The groups that contain hydrogen are held in one orientation here. In a real crystal such groups often turn or are disordered, which can average their share of the effect away.", "A direction in square brackets is a lattice vector's.", "The remaining notes are on the crystal's structure and ground state.", "The gap in r²SCAN+rVV10 is typically 20 to 30% too narrow, by our tests."], "values": {"largest_r_pm_per_V": 1.04, "largest_n3r_pm_per_V": 3.13, "largest_n3r_over_the_permittivity_along_the_field_pm_per_V": 0.69, "of_the_largest_r": {"light_polarised": "at θ = 47° from z and φ = 90° from x", "field": "at θ = 85° from z and φ = 90° from x", "electrons_part_pm_per_V": -0.01, "ions_part_pm_per_V": 1.04, "clamped_permittivity_along_the_field": 4.57, "vibrations_that_give_most": [{"frequency_cm-1": 44, "part_pm_per_V": 0.43, "kinetic_energy": "51% on Rb and 38% on O"}, {"frequency_cm-1": 90, "part_pm_per_V": 0.31, "kinetic_energy": "81% on O and 13% on B"}]}, "of_the_largest_n3r_over_the_permittivity": {"light_polarised": "along [011]", "field": "at θ = 75° from z and φ = 90° from x", "refractive_index": 1.445, "r_pm_per_V": 1.03, "electrons_part_pm_per_V": -0.01, "ions_part_pm_per_V": 1.05, "clamped_permittivity_along_the_field": 4.53, "vibrations_that_give_most": [{"frequency_cm-1": 44, "part_pm_per_V": 0.41, "kinetic_energy": "51% on Rb and 38% on O"}, {"frequency_cm-1": 90, "part_pm_per_V": 0.3, "kinetic_energy": "81% on O and 13% on B"}]}, "r_pm_per_V": {"r42": -1.03, "r23": -0.82, "r33": 0.74, "r51": 0.14, "r13": 0.09}, "electrons_parts_pm_per_V": {"r42": 0.0, "r23": 0.0, "r33": 0.11, "r51": -0.02, "r13": -0.02}, "ions_parts_pm_per_V": {"r42": -1.04, "r23": -0.82, "r33": 0.63, "r51": 0.16, "r13": 0.11}, "refractive_indices_for_light_polarised": {"along a": 1.503, "along b": 1.446, "along c": 1.444}}, "structure": {"cell": {"a": 11.217, "b": 10.896, "c": 9.091}, "sites": [["Rb", "4a", 0, 0, -0.0015], ["H", "8b", -0.0052, 0.2405, 0.2633], ["H", "8b", 0.016, 0.1454, 0.6573], ["H", "8b", 0.1689, 0.3282, 0.2289], ["H", "8b", 0.2566, 0.1843, 0.1458], ["B", "4a", 0, 0, 0.4051], ["B", "8b", 0.1866, 0.4048, 0.8112], ["B", "8b", 0.2014, 0.0543, 0.5013], ["O", "8b", 0.0233, 0.3241, 0.2464], ["O", "8b", 0.0657, 0.4134, 0.8104], ["O", "8b", 0.0813, 0.0707, 0.5002], ["O", "8b", 0.223, 0.1139, 0.0933], ["O", "8b", 0.2425, 0.3262, 0.7174], ["O", "8b", 0.2445, 0.4727, 0.4062]], "relaxed_in": "r²SCAN+rVV10", "starting_structure": "a measured one from the Crystallography Open Database"}, "ground_state": {"method": "r²SCAN+rVV10", "program": "dft", "energy_above_hull_meV_per_atom": 6, "magnetic_order": "none"}, "notes_on_the_results": {"notes": ["The electrons' response keeps r²SCAN's own gap, which is about 6.3 eV on its k-mesh, though a mesh can miss the band edges. The cell is clamped, as above its acoustic resonances, so the part that a piezoelectric strain adds is left out.", "An assumed error of 0.06 eV/Å² in the force constants could change the largest r by about 0.26 pm/V.", "The product n³r is largest for about the same light and field as r.", "An assumed error of 0.06 eV/Å² in the force constants could change the r in the largest n³r over the permittivity by about 0.26 pm/V."]}, "run_times": {"this_property": ["r²SCAN DFPT Raman tensors and χ⁽²⁾ with their ground state (52 atoms, 18 k-points, further k-points of its own for the field's response): 2.3 min on 16 vCPUs (Intel Xeon).", "r²SCAN+rVV10 finite-difference Γ-point phonons with their ground state (52 atoms, 18 k-points): 7.3 min on 16 vCPUs (Intel Xeon).", "r²SCAN DFPT permittivity and Born charges with their ground state (52 atoms, 18 k-points, further k-points of its own for the field's response): 34 s on 16 vCPUs (Intel Xeon).", "Together these used 2.7 vCPU-hours."]}}